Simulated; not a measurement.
{"formula": "BaSrMg2", "space_group": "P4/mmm", "property": "relaxed structure and formation energy", "method": {"name": "r²SCAN", "program": "dft", "known_error": "On alloys and other crystals with few anions or none in our tests, it missed measured formation enthalpies by 0.05 eV per atom and volumes by 1.5% on average. Its competing phases and elements may have used any of our builds. Put on one zero, their energies agreed within 0.13 meV per atom in nine of ten, but about one magnetic run in fifty ended in another state."}, "notes": ["A learned potential took the relaxation's first steps, and DFT finished it. No distortion of lower symmetry was looked for, except any that an order of spins or orbitals brings, so the crystal may be unstable against one.", "The hull is built from a list of measured and predicted phases of these elements, in the same method. Most of those were relaxed by a learned potential and then loosely by DFT, which in a few left the potential's cell as it was.", "The states at the Fermi level are averaged over about 0.1 eV.", "The formation energy is relative to bcc Ba, fcc Sr (ferromagnetic in r²SCAN, unlike the real metal; the moments lower that metal by about 8 meV per Sr atom) and hcp Mg."], "values": {"formation_energy_eV_per_atom": -0.048, "energy_above_hull_meV_per_atom": 39, "cohesive_energy_eV_per_atom": 1.86, "band_gap_eV": 0.0, "states_at_fermi_level_per_eV_per_atom": 0.79, "unenhanced_sommerfeld_coefficient_mJ_per_K2_per_mol_of_atoms": 1.87, "density_g_per_cm3": 2.89, "volume_Å3_per_atom": 39.36, "magnetic_order": "none", "dimensions_of_bonding": 3, "is_polar": false, "nearest_neighbours_Å": {"Sr–Mg": 3.62, "Ba–Mg": 3.8}, "neighbours": {"Ba": "8 Mg at 3.80 Å, 2 Sr at 4.27 Å and 4 Ba at 4.29 Å", "Sr": "8 Mg at 3.62 Å, 2 Ba at 4.27 Å and 4 Sr at 4.29 Å", "Mg": "4 Sr at 3.62 Å and 4 Ba at 3.80 Å"}, "shortest_distances_of_other_pairs_Å": {"Mg–Mg": 3.97}, "lowest_mixture_of_other_formulas": [{"formula": "SrMg2", "space_group": "P6_3/mmc", "share_of_atoms": 0.65, "formation_energy_eV_per_atom": -0.111, "structure_is_from": "the Materials Project"}, {"formula": "Ba13Sr2", "space_group": "P-1", "share_of_atoms": 0.25, "formation_energy_eV_per_atom": -0.022, "structure_is_from": "Alexandria"}, {"formula": "BaMg2", "space_group": "P6_3/mmc", "share_of_atoms": 0.1, "formation_energy_eV_per_atom": -0.097, "structure_is_from": "the Materials Project"}], "energy_above_that_mixture_meV_per_atom": 39}, "structure": {"cell": {"a": 4.292, "c": 8.548}, "sites": [["Ba", "1a", 0, 0, 0], ["Sr", "1b", 0, 0, 0.5], ["Mg", "2h", 0.5, 0.5, 0.268]], "relaxed_in": "r²SCAN", "before_relaxation": {"source": "a calculated one from the Alexandria database", "space_group": "P4/mmm", "cell": {"a": 4.277, "c": 8.526}, "sites": [["Ba", "1a", 0, 0, 0], ["Sr", "1b", 0, 0, 0.5], ["Mg", "2h", 0.5, 0.5, 0.266]]}}, "notes_on_the_results": {"notes": ["Another structure of this formula, one from Alexandria in space group Fm-3m, is level with the crystal, and has nearly the same volume.", "No lower state came from starting with parallel or opposed spins. The first, coarse run had moments, which died in the relaxation."]}, "run_times": {"relaxation_and_ground_state": ["The learned potential PET-MAD, first guess at the structure, which DFT may not use (4 atoms): 11 s on 4 vCPUs (AMD EPYC).", "r²SCAN single point, 11 runs: from 5 s (4 atoms, 196 k-points, light settings) to 18 s (8 atoms, 98 k-points, spin-polarised, light settings) on 4 vCPUs (Intel Xeon), summing to 2.1 min.", "r²SCAN relaxation, 2 runs (4 atoms, 216 k-points, spin-polarised, 6 steps): 39 to 46 s each on 4 vCPUs (Intel Xeon).", "r²SCAN relaxation (4 atoms, 1,352 k-points, 5 steps): 15 s on 16 vCPUs (Intel Xeon).", "r²SCAN single point with band energies (4 atoms, 294 k-points, bands at 148 k-points): 21 s on 4 vCPUs (Intel Xeon).", "Together these used 20 vCPU-minutes."]}}